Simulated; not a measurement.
{"material": "amorphous SiO₂/largely crystalline HfO₂ with an oxide layer of 75% Ce and 25% Nb", "family": "dipole layers between amorphous silica and largely crystalline hafnia", "design": {"dopant": "Nb", "codopant": "Ce", "share": 75}, "added_cations_1e14_per_cm2": {"Ce": 5.44, "Nb": 1.81}, "method": "Learned potentials made this structure. NEP89 quenched the two films, and PET-MAD relaxed them, and then, with every mass set to 25 u, melted the middle of the stack at 5000 K, held it at 3200 K for 4.5 ps, cooled it to 1400 K in 9 ps and then to 100 K, and relaxed it. r²SCAN at 500 eV (PAW, Γ point, dipole correction) then relaxed it for up to 12 steps, towards 0.12 eV/Å. Atoms tagged 0 stayed where the potentials put them, and those tagged 2 moved as one body. The undoped stacks' and crystalline oxides' values were calculated beforehand in the DFT code, with the same PAW files. A threshold shift is the vacuum step of a blank, which is the same stack with a layer of HfO₂, less this stack's.", "check_against_measurements": "This method missed its check: for six elements, differences between mean shifts were 0.32 V off, where 0.25 was allowed and predicting no change gives 0.44. That supports a large change's direction, and not its size. The other quantities are unchecked. No measured shift was compared for Ce. No measured shift was compared for Nb.", "limits": "There is no silicon channel, gate metal or fixed charge, and the layer was put at the interface by hand. The potentials have no explicit long-range electrostatics. PET-MAD's energies favour large dipoles more than r²SCAN's do, so it probably exaggerates differences between layers. The slab's free faces can set its gap. The melt's height is fixed by an assumed volume for each oxide, which the added thickness mostly repeats.", "note": "This is one small glass. Its step scatters from glass to glass by 0.6 to 1.2 V, depending on the layer, so only the mean of many is a prediction. A state's shares are as the DFT code divides it among the atoms, and another division would give other shares.", "zero_of_the_shifts": "The blank only adds HfO₂ to HfO₂, which should shift nothing, yet its vacuum step lies 0.26 ± 0.05 V from that of the stack with no layer, for an unknown cause. So the zero of these shifts is unsure by about that much, and those from the blank were mostly more negative than the measured ones.", "threshold_shift_of_all_cells_V": {"mean": -0.548, "standard_error": 0.058, "cells": 121, "mean_from_the_stack_with_no_layer": -0.285}, "r2SCAN": {"vacuum_step_hafnia_less_silica_eV": -1.557, "slab_gap_eV": 1.184, "highest_filled_state_shares": {"O": 0.92, "Si": 0.02, "Hf": 0.0, "Ce": 0.06, "Nb": 0.0}, "lowest_empty_state_shares": {"O": 0.04, "Si": 0.0, "Hf": 0.0, "Ce": 0.96, "Nb": 0.0}, "threshold_shift_V": -0.304, "largest_force_left_eV_per_angstrom": 0.106, "dopants": {"Ce": {"effective_coordination_number": 4.76, "oxygen_bond_angstrom": 2.22, "share_of_its_oxygens_on_Si": 0.45, "share_of_its_oxygens_on_Hf": 0.58}, "Nb": {"effective_coordination_number": 4.61, "oxygen_bond_angstrom": 1.937, "share_of_its_oxygens_on_Si": 0.0, "share_of_its_oxygens_on_Hf": 0.78}}, "Si_O_Si_bridges": 40, "oxygens_on_one_Si": 16, "O_O_bonds": 0}, "structure_from_the_learned_potentials": {"cell_angstrom": [10.5, 10.5, 30.0], "elements": "O O O O Si O Si O O O O O Si O O Si Si Si O Si Si O O O Si O Si O O Si O O O Si O O O O O Si Si O O Si O O O O O Si Si O O O O O O Si Si O Si O O O Si Si O O Si O O Si O Hf Hf O O O O O O O O O O O O Hf O O Hf Hf O O O Hf Hf O O Hf O Hf Hf O Hf Hf Hf Hf O O Hf O Hf O O O O O O O O O O Hf O O O O Hf Hf Hf Hf O O O O Hf O Hf O O Hf O O O O Ce Ce O O Nb Ce O O O O O O Ce O O Nb O O Ce Ce O O O", "tags": "0100111100100001010001101111000100100000111011001000101111110001101011012121122222111221122212221112111211211122221211112111212221121222222121111111111111111111111111111", "positions_angstrom": [[7.958, 3.794, 7.847], [6.184, 8.752, 10.27], [5.118, 6.359, 5.547], [9.864, 5.05, 6.296], [2.88, 9.805, 9.677], [0.703, 2.904, 9.948], [7.716, 3.548, 13.105], [7.23, 3.718, 14.639], [9.252, 0.925, 7.999], [0.346, 1.408, 5.866], [7.96, 5.142, 12.695], [6.62, 9.999, 7.861], [1.799, 3.466, 8.81], [5.679, 4.941, 7.636], [5.818, 0.955, 5.688], [1.496, 5.606, 12.755], [1.825, 1.175, 6.543], [6.412, 10.078, 11.24], [1.164, 7.209, 6.754], [4.845, 2.131, 6.239], [5.746, 4.946, 6.003], [6.365, 3.708, 9.89], [0.909, 1.535, 12.288], [1.703, 10.051, 6.549], [3.411, 3.682, 13.631], [6.258, 9.579, 15.154], [9.018, 6.312, 12.334], [9.093, 2.7, 12.899], [5.318, 7.782, 7.877], [0.31, 5.913, 7.328], [3.46, 8.271, 6.202], [4.453, 4.469, 12.707], [8.858, 8.914, 9.028], [5.643, 9.071, 8.81], [2.904, 8.938, 11.056], [2.117, 8.838, 8.628], [7.311, 4.863, 5.539], [4.976, 3.59, 5.487], [1.847, 2.175, 7.831], [2.095, 8.552, 7.029], [9.561, 7.565, 9.645], [1.754, 6.242, 14.232], [7.607, 0.35, 10.382], [9.296, 1.217, 6.369], [6.586, 2.773, 12.282], [3.196, 3.613, 9.616], [4.357, 10.012, 9.128], [9.771, 6.56, 8.354], [8.691, 6.859, 10.822], [6.4, 3.652, 8.32], [5.002, 7.804, 6.277], [8.697, 2.614, 5.793], [2.243, 6.564, 11.7], [8.28, 0.032, 5.82], [10.154, 0.409, 10.294], [7.669, 1.336, 16.953], [9.396, 5.297, 15.687], [8.879, 0.036, 9.361], [10.255, 1.75, 13.498], [1.914, 4.074, 13.021], [6.719, 10.214, 6.224], [3.318, 1.574, 5.965], [5.481, 2.404, 7.749], [0.426, 7.994, 10.448], [1.612, 8.047, 11.536], [8.514, 4.124, 6.351], [2.232, 0.706, 10.195], [6.064, 8.851, 5.599], [0.816, 1.459, 10.653], [6.699, 9.367, 12.662], [1.253, 4.799, 8.061], [5.93, 8.62, 13.896], [6.232, 2.31, 22.689], [9.302, 9.248, 20.36], [7.697, 2.308, 24.082], [3.316, 3.82, 15.229], [1.265, 0.669, 17.184], [0.979, 5.811, 22.692], [0.98, 9.315, 22.689], [0.982, 2.314, 22.699], [8.955, 9.324, 22.492], [3.743, 7.564, 24.448], [4.915, 0.624, 20.907], [7.312, 5.377, 19.527], [1.971, 2.615, 20.157], [6.55, 4.056, 24.511], [3.706, 9.325, 22.493], [0.838, 3.796, 19.113], [5.945, 4.283, 16.882], [3.742, 4.062, 24.459], [5.119, 7.559, 22.983], [7.702, 5.807, 24.081], [4.589, 5.963, 18.61], [1.305, 7.563, 24.501], [8.958, 2.311, 22.5], [5.113, 0.561, 22.981], [3.853, 4.735, 17.024], [1.25, 8.826, 12.925], [5.044, 0.874, 17.086], [10.364, 0.564, 22.984], [9.829, 0.235, 13.836], [2.986, 7.476, 15.368], [4.195, 9.361, 20.175], [6.555, 7.558, 24.507], [8.985, 5.918, 20.298], [10.243, 8.908, 14.425], [7.702, 9.312, 24.078], [3.865, 2.288, 20.224], [9.998, 0.598, 20.94], [7.941, 7.799, 20.032], [2.452, 5.811, 24.078], [6.229, 9.31, 22.693], [2.45, 2.312, 24.086], [8.989, 4.062, 24.455], [9.802, 3.948, 20.708], [1.298, 0.561, 24.51], [3.233, 0.264, 19.021], [4.524, 6.234, 15.764], [2.961, 0.392, 15.102], [4.609, 4.096, 20.873], [8.989, 0.56, 24.456], [7.071, 7.4, 17.137], [9.922, 2.258, 18.577], [3.731, 5.901, 20.417], [6.546, 0.561, 24.507], [4.252, 8.581, 13.87], [3.74, 0.564, 24.455], [1.301, 4.065, 24.513], [10.367, 7.564, 22.979], [8.794, 2.113, 20.269], [6.337, 7.029, 18.935], [10.366, 4.06, 22.987], [1.978, 5.389, 19.725], [8.956, 5.813, 22.495], [8.994, 7.565, 24.448], [3.709, 5.808, 22.495], [2.451, 9.315, 24.076], [3.707, 2.316, 22.501], [5.114, 4.057, 22.986], [8.435, 0.045, 19.029], [6.23, 5.806, 22.696], [6.222, 2.512, 17.725], [10.361, 7.524, 20.811], [10.172, 5.69, 18.676], [1.777, 3.778, 17.38], [3.424, 8.877, 16.928], [6.929, 9.816, 17.063], [4.843, 2.972, 11.116], [2.261, 6.218, 16.901], [9.205, 7.515, 13.426], [10.002, 0.359, 17.664], [7.031, 5.673, 15.462], [10.454, 5.542, 12.324], [5.638, 9.044, 18.84], [4.275, 3.017, 18.371], [1.119, 8.373, 15.706], [5.083, 0.494, 11.492], [5.084, 7.465, 20.845], [0.68, 4.456, 15.58], [6.997, 2.435, 19.548], [6.52, 7.148, 14.06], [3.238, 0.179, 17.034], [0.122, 9.343, 18.745], [0.354, 2.479, 14.809], [1.224, 7.311, 18.526], [3.228, 0.067, 13.087], [9.307, 9.764, 16.32], [2.751, 7.906, 19.858], [3.619, 2.146, 13.089]]}, "structure_after_r2SCAN": {"cell_angstrom": [10.5, 10.5, 30.0], "elements": "O O O O Si O Si O O O O O Si O O Si Si Si O Si Si O O O Si O Si O O Si O O O Si O O O O O Si Si O O Si O O O O O Si Si O O O O O O Si Si O Si O O O Si Si O O Si O O Si O Hf Hf O O O O O O O O O O O O Hf O O Hf Hf O O O Hf Hf O O Hf O Hf Hf O Hf Hf Hf Hf O O Hf O Hf O O O O O O O O O O Hf O O O O Hf Hf Hf Hf O O O O Hf O Hf O O Hf O O O O Ce Ce O O Nb Ce O O O O O O Ce O O Nb O O Ce Ce O O O", "tags": "0100111100100001010001101111000100100000111011001000101111110001101011012121122222111221122212221112111211211122221211112111212221121222222121111111111111111111111111111", "positions_angstrom": [[7.958, 3.794, 7.847], [6.194, 8.704, 10.251], [5.118, 6.359, 5.547], [9.864, 5.05, 6.296], [2.886, 9.777, 9.675], [0.73, 2.882, 9.969], [7.77, 3.363, 13.021], [7.374, 3.511, 14.582], [9.252, 0.925, 7.999], [0.346, 1.408, 5.866], [7.995, 4.963, 12.613], [6.62, 9.999, 7.861], [1.799, 3.466, 8.81], [5.679, 4.941, 7.636], [5.818, 0.955, 5.688], [1.51, 5.477, 12.657], [1.825, 1.175, 6.543], [6.431, 9.999, 11.246], [1.164, 7.209, 6.754], [4.845, 2.131, 6.239], [5.746, 4.946, 6.003], [6.364, 3.698, 9.89], [0.969, 1.399, 12.276], [1.703, 10.051, 6.549], [3.386, 3.548, 13.566], [6.297, 9.275, 15.121], [9.013, 6.182, 12.285], [9.134, 2.499, 12.776], [5.318, 7.782, 7.877], [0.31, 5.913, 7.328], [3.46, 8.271, 6.202], [4.467, 4.353, 12.712], [8.858, 8.914, 9.028], [5.643, 9.071, 8.81], [2.896, 8.877, 11.033], [2.117, 8.838, 8.628], [7.311, 4.863, 5.539], [4.976, 3.59, 5.487], [1.847, 2.175, 7.831], [2.095, 8.552, 7.029], [9.542, 7.551, 9.642], [1.798, 6.079, 14.14], [7.598, 0.316, 10.388], [9.296, 1.217, 6.369], [6.602, 2.61, 12.237], [3.204, 3.618, 9.591], [4.357, 10.012, 9.128], [9.771, 6.56, 8.354], [8.68, 6.808, 10.807], [6.4, 3.652, 8.32], [5.002, 7.804, 6.277], [8.697, 2.614, 5.793], [2.239, 6.459, 11.604], [8.28, 0.032, 5.82], [10.156, 0.395, 10.285], [7.733, 1.068, 16.925], [9.38, 5.208, 15.64], [8.876, 0.032, 9.356], [10.287, 1.586, 13.452], [1.921, 3.938, 12.889], [6.719, 10.214, 6.224], [3.318, 1.574, 5.965], [5.481, 2.404, 7.749], [0.414, 7.968, 10.44], [1.618, 7.954, 11.502], [8.514, 4.124, 6.351], [2.254, 0.68, 10.182], [6.064, 8.851, 5.599], [0.837, 1.421, 10.642], [6.734, 9.253, 12.644], [1.253, 4.799, 8.061], [5.938, 8.414, 13.806], [6.211, 1.998, 22.62], [9.298, 8.944, 20.294], [7.676, 1.996, 24.013], [3.256, 3.651, 15.16], [1.234, 0.389, 17.103], [0.958, 5.499, 22.623], [0.959, 9.003, 22.62], [0.961, 2.002, 22.63], [8.934, 9.012, 22.422], [3.722, 7.252, 24.379], [4.912, 0.317, 20.835], [7.321, 5.072, 19.415], [2.006, 2.339, 20.071], [6.528, 3.744, 24.442], [3.685, 9.013, 22.423], [0.842, 3.499, 19.054], [5.925, 4.018, 16.743], [3.721, 3.75, 24.39], [5.098, 7.247, 22.913], [7.681, 5.496, 24.012], [4.586, 5.671, 18.554], [1.284, 7.251, 24.432], [8.937, 2.0, 22.43], [5.092, 0.249, 22.912], [3.856, 4.492, 16.958], [1.286, 8.676, 12.922], [5.089, 0.608, 17.023], [10.342, 0.252, 22.915], [9.903, 0.069, 13.822], [3.022, 7.282, 15.296], [4.189, 9.058, 20.114], [6.534, 7.247, 24.438], [8.975, 5.61, 20.232], [10.258, 8.72, 14.414], [7.681, 9.0, 24.009], [3.895, 1.998, 20.147], [9.993, 0.292, 20.874], [7.935, 7.498, 19.96], [2.431, 5.499, 24.009], [6.208, 8.998, 22.623], [2.429, 2.0, 24.017], [8.968, 3.751, 24.386], [9.8, 3.646, 20.642], [1.277, 0.249, 24.441], [3.234, -0.018, 18.95], [4.532, 6.023, 15.71], [2.996, 0.231, 15.057], [4.61, 3.802, 20.797], [8.968, 0.248, 24.387], [7.061, 7.127, 17.08], [9.934, 1.971, 18.535], [3.718, 5.596, 20.355], [6.525, 0.249, 24.438], [4.256, 8.434, 13.792], [3.719, 0.252, 24.386], [1.28, 3.753, 24.444], [10.346, 7.252, 22.91], [8.777, 1.802, 20.202], [6.335, 6.733, 18.877], [10.345, 3.748, 22.918], [1.957, 5.117, 19.666], [8.935, 5.502, 22.426], [8.973, 7.253, 24.379], [3.688, 5.497, 22.426], [2.43, 9.004, 24.007], [3.686, 2.004, 22.431], [5.093, 3.745, 22.917], [8.422, -0.236, 18.993], [6.209, 5.495, 22.627], [6.245, 2.265, 17.623], [10.356, 7.214, 20.732], [10.165, 5.402, 18.607], [1.75, 3.577, 17.313], [3.489, 8.677, 16.832], [6.914, 9.542, 17.045], [4.85, 2.892, 11.066], [2.276, 6.013, 16.828], [9.189, 7.342, 13.426], [9.979, 0.09, 17.594], [7.027, 5.482, 15.361], [10.463, 5.435, 12.255], [5.629, 8.75, 18.792], [4.282, 2.738, 18.279], [1.138, 8.144, 15.673], [5.067, 0.355, 11.537], [5.076, 7.157, 20.775], [0.656, 4.338, 15.519], [6.987, 2.152, 19.459], [6.457, 6.912, 13.875], [3.249, -0.039, 16.987], [0.091, 9.041, 18.667], [0.34, 2.364, 14.75], [1.195, 7.018, 18.468], [3.257, -0.056, 13.038], [9.285, 9.481, 16.252], [2.74, 7.621, 19.783], [3.616, 2.018, 13.041]]}, "run_times": ["melt and quench of 2 cells with the learned potential PET-MAD, 64 runs (169 atoms): 2,095 to 5,695 s each on 4 vCPUs (AMD EPYC, Intel Xeon).", "r²SCAN relaxation, 127 runs (169 atoms): 546 to 6,864 s each on 16 vCPUs (AMD EPYC, Intel Xeon).", "HSE06 single point, 4 runs (169 atoms): 672 to 1,962 s each on 16 vCPUs (AMD EPYC, Intel Xeon).", "r²SCAN relaxation, with no result as it passed its time limit: 21,604 s on 16 vCPUs (Intel Xeon)."]}